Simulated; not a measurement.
{"formula": "BiInS2", "space_group": "P2_1/m", "property": "one free layer's structure and bands, and the energy to peel it off the crystal", "method": {"name": "r²SCAN+rVV10, with HSE06 for the gap that is marked so", "program": "dft", "known_error": "In our tests its exfoliation energies lay within the wide scatter of measurements for three crystals and 35% under the one measurement for a fourth, the gaps of 11 monolayers were on average a fifth narrower than tunnelling spectra give on a substrate (which itself narrows them), and the ionisation energies of three dichalcogenides were within 0.15 eV of the usual values on a substrate, so that with the narrow gaps their affinities came out 0.4 to 0.6 eV too large, while wide-gap BN's ionisation energy was 1.5 eV too small. Those tests were all without HSE06."}, "notes": ["Energies are for each Å² that the layer has in the crystal.", "X lies along the layer's a, and Y along its b.", "The layer's other figures leave out spin–orbit coupling.", "The layer was relaxed with about 14 Å of vacuum between its images, keeping its symmetry, and wasn't tested for distortions or unstable vibrations. Its cell is converged to about 0.3% by its stress, with any steps made between relaxations in fixed cells.", "The space group and the ground state are the bulk crystal's, as are the sizes of the errors in the later notes, though their warnings about the method hold for the layer too.", "The remaining notes are on the crystal's structure and ground state.", "The ground state's two gaps alone don't show whether spin–orbit coupling has inverted the bands.", "Without spin–orbit coupling, the gap in r²SCAN+rVV10 of a compound of Pb, Bi or Po can be far wider than the real one, as it is in PbTe and Bi₂Te₃.", "With spin–orbit coupling a gap in r²SCAN+rVV10 is usually too narrow, unless the bands are inverted, so it needn't be nearer the real one than the gap without."], "caution": "Some of these results are doubtful; see the notes after them.", "structure": {"free_layer": {"layer_group_in_its_standard_setting": "p2_1/m11", "cell": {"a": 3.776, "b": 12.517, "gamma": 90.0}, "columns": ["element", "x", "y", "height_Å"], "atoms": [["Bi", 0.75, 0.1612, -0.704], ["Bi", 0.25, 0.8388, 0.704], ["In", 0.25, 0.6147, -0.172], ["In", 0.75, 0.3853, 0.172], ["S", 0.75, 0.5413, -1.548], ["S", 0.75, 0.8794, -0.948], ["S", 0.25, 0.1206, 0.948], ["S", 0.25, 0.4587, 1.548]], "relaxed_in": "r²SCAN+rVV10"}, "bulk_crystal": {"cell": {"a": 6.409, "b": 3.901, "c": 9.163, "beta": 105.32}, "sites": [["Bi", "2e", 0.0618, 0.25, 0.319], ["In", "2e", 0.4239, 0.25, 0.1584], ["S", "2e", 0.3115, 0.25, 0.8532], ["S", "2e", 0.7369, 0.25, 0.5106]], "relaxed_in": "r²SCAN+rVV10", "starting_structure": "a calculated one from the Alexandria database"}}, "values": {"exfoliation_energy_meV_per_Å2": null, "exfoliation_energy_without_relaxing_the_layer_meV_per_Å2": 45.0, "layer_band_gap_eV": null, "layer_spacing_in_the_crystal_Å": 4.53, "shortest_contact_between_layers_Å": 3.17}, "ground_state": {"method": "r²SCAN+rVV10", "program": "dft", "energy_above_hull_meV_per_atom": 158, "magnetic_order": "none"}, "notes_on_the_results": {"notes": ["As the free layer relaxes it breaks or forms bonds (Bi–S goes from 3.06 to 3.54 Å), so it's no longer the crystal's layer. So the relaxed layer's figures are unreliable, and none is given as a value. Its structure is given as its runs left it.", "The layer's gap comes out indirect, with its valence top at Y and its conduction bottom at Γ, but by under 0.1 eV, too little for the method to settle.", "In HSE06, by the DFT code, at the same positions and without spin–orbit coupling, the layer's gap is 1.28 eV, direct or nearly so. The crystal's gap in HSE06 is 0.83 eV.", "In the DFT code's r²SCAN+rVV10, the layer's gap is 0.86 eV with spin–orbit coupling and 0.84 eV without. The gaps alone don't show whether it has inverted the bands.", "The shortest contact between the crystal's layers is Bi–S, which may be partly a chemical bond, unlike those in the van der Waals crystals of our tests.", "The remaining notes are on the crystal's structure and ground state.", "Another structure of this formula, one from Alexandria in space group P2_1/m too but with its atoms arranged differently, lies 129 meV per atom below the crystal."]}, "run_times": {"this_property": ["r²SCAN+rVV10 single point, 13 runs (8 atoms): from 11 s (192 k-points) to 18 s (20 k-points, cell with vacuum) on 4 vCPUs (AMD EPYC), summing to 3.2 min.", "r²SCAN+rVV10 single point (8 atoms, 192 k-points): 9 s on 16 vCPUs (AMD EPYC).", "r²SCAN+rVV10 relaxation in a fixed cell, 5 runs (8 atoms, 24 k-points, cell with vacuum): from 11 s (6 steps) to 20 s (7 steps) on 16 vCPUs (AMD EPYC), summing to 73 s.", "r²SCAN+rVV10 single point with band energies, 4 runs (8 atoms, 24 k-points, cell with vacuum): from 12 s (bands at 44 k-points) to 22 s (bands at 86 k-points) on 16 vCPUs (AMD EPYC), summing to 68 s.", "HSE06 single point with band energies (8 atoms, 10 k-points, bands at 6 k-points, cell with vacuum): 26 s on 32 vCPUs (AMD EPYC).", "HSE06 single point with band energies (8 atoms, 72 k-points, bands at 6 k-points): 24 s on 16 vCPUs (AMD EPYC).", "r²SCAN+rVV10+SOC single point with band energies, 2 runs (8 atoms, 20 k-points, cell with vacuum): 34 s (with a search for the band edges over many further k-points) and 37 s (bands at 14 k-points) on 16 vCPUs (AMD EPYC).", "Together these used 92 vCPU-minutes."]}}